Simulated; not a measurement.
{"material": "amorphous Si₇₇Y₂₃ oxynitride with 52% N", "family": "silicate glasses and oxynitrides", "design": {"base": "Si", "second": "Y", "second_percent": 23, "third": null, "third_percent": 0, "fourth": null, "fourth_percent": 0, "nitrogen": 52}, "nominal_atomic_percent": {"N": 31.17, "O": 28.77, "Si": 30.85, "Y": 9.21}, "method": "The learned potential PET-MAD-S 1.6 cooled 6 melts of about 101 atoms (starting temperature 3700 to 4200 K) at 82 to 92 K/ps, with its pressure corrected to DFT's, to 45% of their starting temperature, and then to 300 K in a few ps. r²SCAN+rVV10 then relaxed each glass's atoms and volume at 0 K. Springs kept the hot anions from pairing. So fast a quench leaves more disorder than a real glass has, and the composition may really crystallise or unmix. VASP then calculated the cells in r²SCAN+rVV10 at one k-point, without spin. A cell counts as relaxed if no force is over 0.15 eV/Å. A learned potential proposes how the ions follow a strain or a field, and directions in which it slides are pinned. That can leave one cell's modulus a fifth too high. The moduli are Voigt's averages, an upper bound. Neighbours are counted within 1.32 times the cation's usual distance to its three nearest anions, and their means are over the cations. The mean bond length averages each kind of bond's median. The formation energy is from the elements' crystals and molecules, whose runs had their own cutoff and k-meshes, with no correction. The electrons' responses are plain r²SCAN's. The spectrum is of independent electrons on a finer mesh, with the empty bands raised by HSE06's shift. Tauc's line is fitted where α is 30,000 to 200,000 per cm, and no gap is given where it ends well below the cells' lowest transitions. The index is at 633 nm, from ε∞ in a finite field, with that spectrum's dispersion.", "check_against_measurements": {"summary": "Against measurements on dense films and bulk glasses of oxides and oxynitrides, this method's mean error, and its root-mean-square error in a change, were: density 1% low and 5% (45 cases); Young's modulus 18% low and 21% (29 cases); index 1% high and 3% (34 cases); dielectric constant κ 3% low and 37% (76 cases); Tauc gap 13% low and 23% (31 cases, and 1 with no value). Over amorphous materials of all sorts, they were 1% high and 2% for 50 bond lengths, and 1% high and 13% for 53 coordination numbers. No formation energy or thermal conductivity was compared.", "properties": {"density": {"bar": "met", "least_change_taken_as_resolved": "12%"}, "Young's modulus": {"bar": "missed, with an error in a change of 21% (23% among films), against a bar of 11% and 64% for predicting no change", "least_change_taken_as_resolved": "26%"}, "refractive index": {"bar": "missed, with an error in a change of 4.1% among films, against a bar of 3.5% and 19% for predicting no change", "least_change_taken_as_resolved": "7%"}, "dielectric constant κ": {"bar": "missed, with an error in a change of 37% (45% among films), against a bar of 15% and 90% for predicting no change", "least_change_taken_as_resolved": "45%"}, "Tauc gap": {"bar": "missed, with an error in a change of 23%, against a bar of 9% and 39% for predicting no change", "least_change_taken_as_resolved": "26%"}, "mean bond length": {"bar": "missed, with an error in a change of 2.7% among films, against a bar of 2% and 22% for predicting no change", "least_change_taken_as_resolved": "4%"}, "mean coordination number": {"bar": "missed, with an error in a change of 13% (15% among films), against a bar of 10% and 69% for predicting no change", "least_change_taken_as_resolved": "17%"}}}, "density_g_per_cm3": {"mean": 3.473, "standard_error": 0.013, "cells": 6}, "youngs_modulus_gpa": {"mean": 151.934, "standard_error": 3.037, "cells": 6}, "refractive_index": {"mean": 1.91, "standard_error": 0.008, "cells": 4}, "static_dielectric_constant": {"mean": 9.681, "standard_error": 0.214, "cells": 4}, "tauc_gap_ev": {"mean": 4.618, "standard_error": 0.115, "cells": 4}, "mean_coordination": {"mean": 4.554, "standard_error": 0.018, "cells": 6}, "mean_bond_length_angstrom": {"mean": 1.922, "standard_error": 0.003, "cells": 6}, "formation_energy_ev_per_atom": {"mean": -2.139, "standard_error": 0.006, "cells": 6}, "reuss_lower_bound_on_youngs_modulus_gpa": 144.339, "neighbours": {"N": {"Si": {"number": 2.441, "median_distance_angstrom": 1.725}, "Y": {"number": 0.894, "median_distance_angstrom": 2.431}}, "O": {"Si": {"number": 1.626, "median_distance_angstrom": 1.65}, "Y": {"number": 1.103, "median_distance_angstrom": 2.347}}, "Si": {"N": {"number": 2.468, "median_distance_angstrom": 1.725}, "O": {"number": 1.522, "median_distance_angstrom": 1.65}}, "Y": {"N": {"number": 3.0, "median_distance_angstrom": 2.431}, "O": {"number": 3.429, "median_distance_angstrom": 2.347}}}, "spectrum": {"note": "Near and below the gap it includes the defect states that so fast a quench leaves.", "photon_energy_ev": [3.6, 4.1, 4.6, 5.1, 5.6, 6.1, 6.6, 7.1, 7.6], "epsilon_2": [0.001, 0.005, 0.064, 0.197, 0.493, 0.925, 1.563, 2.027, 2.492]}, "notes_on_the_results": {"remarks": ["HSE06's highest filled and lowest empty levels at Γ, which may be a defect's, lie 4.41, 3.55, 4.19, 4.59 eV apart in the cells. It puts the six levels on each side of the gap 0.95 eV further apart, on average, than r²SCAN does.", "Tauc's line is fitted to the cells' mean r²SCAN spectrum of independent electrons, raised by that much, where α is 30,000 to 200,000 cm⁻¹. α first reaches 10,000 cm⁻¹ at 4.70 eV and 100,000 cm⁻¹ at 5.95 eV.", "The cells' own indices are 1.887, 1.918, 1.921, 1.915, and those cells' mean density is 3.473 g/cm³."]}, "run_times": ["melt and quench on the learned potential PET-MAD-S 1.6 (with VASP's single points, to correct its pressure), 6 runs (100 to 102 atoms): 7,463 to 8,104 s each on 4 vCPUs (AMD EPYC).", "r²SCAN+rVV10 relaxation in VASP, 6 runs (100 to 102 atoms): 206 to 487 s each on 16 vCPUs (AMD EPYC, Intel Xeon).", "r²SCAN response to a field in VASP, 4 runs (100 to 102 atoms): 815 to 2,132 s each on 16 vCPUs (AMD EPYC).", "r²SCAN+rVV10 force constants in VASP, 4 runs (100 to 102 atoms): 329 to 864 s each on 16 vCPUs (AMD EPYC, Intel Xeon).", "r²SCAN+rVV10 elastic constants in VASP, 6 runs (100 to 102 atoms): 511 to 2,420 s each on 16 vCPUs (AMD EPYC, Intel Xeon).", "HSE06 levels in VASP, 4 runs (100 to 102 atoms): 137 to 257 s each on 16 vCPUs (AMD EPYC, Intel Xeon).", "r²SCAN optical spectrum in VASP, 4 runs (100 to 102 atoms): 330 to 793 s each on 16 vCPUs (AMD EPYC, Intel Xeon)."]}